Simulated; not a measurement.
{"formula": "ZnS", "space_group": "P6_3mc", "property": "formation and cohesive energy", "units": {"formation energy": "eV per atom", "cohesive energy": "eV per atom"}, "notes": ["The measured volume is a single paper's, mostly at room temperature, and other papers' can differ from it by 1 or 2%.", "These energies are for 0 K, without zero-point motion, and without spin–orbit coupling unless their method names it.", "The starting structure is a measured one from the Crystallography Open Database, with 4 atoms in the primitive cell.", "A method without structure_from relaxed the crystal itself. Its time sums all of its runs on this crystal, with any search of magnetic orders. A method with structure_from starts from that ground state, whose runs its time leaves out, and so does one with relaxed_again_from, which then relaxes the crystal by its own method. Runs on elements and free atoms, which many crystals share, are mostly left out too. Machines differ, so like runs' times can differ severalfold. K-points are counted before symmetry."], "calculated": {"the local density approximation": [{"method": "LDA", "program": "our DFT code", "notes": ["Its PAW files were made for PBE, and in tests two programs' LDA formation energies typically differed by 0.01 eV per atom, and by 0.02 in oxides."], "values": {"formation energy": -0.842}, "volume_above_measured_percent": -6.2, "vCPU_hours": 0.059, "longest_run": "Our DFT code, LDA relaxation (4 atoms, 144 k-points, 4 steps): 29 s on 4 vCPUs (Intel Xeon)"}], "GGAs": [{"method": "BLYP", "program": "our DFT code", "values": {"formation energy": -0.876}, "volume_above_measured_percent": 7.5, "vCPU_hours": 0.061, "longest_run": "Our DFT code, BLYP relaxation (4 atoms, 144 k-points, 6 steps): 29 s on 4 vCPUs (Intel Xeon)"}, {"method": "PBE", "program": "VASP 6.6.1", "values": {"formation energy": -0.814}, "volume_above_measured_percent": 2.2}, {"method": "PBE", "program": "our DFT code", "values": {"formation energy": -0.82}, "volume_above_measured_percent": 1.9, "vCPU_hours": 0.019, "longest_run": "Our DFT code, PBE relaxation (4 atoms, 144 k-points, 5 steps): 5 s on 4 vCPUs (Intel Xeon)"}, {"method": "PBEsol", "program": "our DFT code", "values": {"formation energy": -0.819}, "volume_above_measured_percent": -3.0, "vCPU_hours": 0.06, "longest_run": "Our DFT code, PBEsol relaxation (4 atoms, 144 k-points, 4 steps): 31 s on 4 vCPUs (Intel Xeon)"}, {"method": "PBEsol", "program": "VASP 6.6.1", "values": {"formation energy": -0.816}, "volume_above_measured_percent": -2.8}, {"method": "revPBE", "program": "our DFT code", "values": {"formation energy": -0.781}, "volume_above_measured_percent": 4.7, "vCPU_hours": 0.04, "longest_run": "Our DFT code, revPBE relaxation (4 atoms, 144 k-points, 5 steps): 13 s on 4 vCPUs (Intel Xeon)"}, {"method": "RPBE", "program": "our DFT code", "values": {"formation energy": -0.781}, "volume_above_measured_percent": 5.8, "vCPU_hours": 0.04, "longest_run": "Our DFT code, RPBE relaxation (4 atoms, 144 k-points, 5 steps): 13 s on 4 vCPUs (Intel Xeon)"}], "GGAs with dispersion forces": [{"method": "BEEF-vdW", "program": "VASP 6.6.1", "values": {"formation energy": -0.841}, "volume_above_measured_percent": 3.4}, {"method": "optB86b-vdW", "program": "VASP 6.6.1", "values": {"formation energy": -0.846}, "volume_above_measured_percent": -0.4}, {"method": "optB88-vdW", "program": "VASP 6.6.1", "values": {"formation energy": -0.885}, "volume_above_measured_percent": 1.3}, {"method": "PBE+D3", "program": "our DFT code", "values": {"formation energy": -0.82}, "volume_above_measured_percent": -1.9, "vCPU_hours": 0.024, "longest_run": "Our DFT code, PBE+D3 relaxation (4 atoms, 144 k-points, 4 steps): 6 s on 4 vCPUs (Intel Xeon)"}, {"method": "rev-vdW-DF2", "program": "VASP 6.6.1", "values": {"formation energy": -0.852}, "volume_above_measured_percent": 0.0}, {"method": "revPBE+D3", "program": "our DFT code", "values": {"formation energy": -0.8}, "volume_above_measured_percent": -3.2, "vCPU_hours": 0.033, "longest_run": "Our DFT code, revPBE+D3 single point (4 atoms, 144 k-points, spin-polarised): 9 s on 4 vCPUs (Intel Xeon)"}, {"method": "rVV10", "program": "VASP 6.6.1", "values": {"formation energy": -0.856}, "volume_above_measured_percent": 2.7}, {"method": "vdW-DF-cx", "program": "VASP 6.6.1", "values": {"formation energy": -0.826}, "volume_above_measured_percent": -1.9}, {"method": "vdW-DF2", "program": "VASP 6.6.1", "values": {"formation energy": -0.914}, "volume_above_measured_percent": 9.5}, {"method": "vdW-DF3-opt2", "program": "VASP 6.6.1", "values": {"formation energy": -0.853}, "volume_above_measured_percent": -0.6}], "meta-GGAs": [{"method": "LAK", "program": "VASP 6.6.1", "values": {"formation energy": -1.081}, "volume_above_measured_percent": 2.8}, {"method": "MS2", "program": "VASP 6.6.1", "values": {"formation energy": -0.804}, "volume_above_measured_percent": -1.6}, {"method": "OFR2", "program": "VASP 6.6.1", "notes": ["In our tests this functional took one or more elements, which it isn't run on, to energies that seem too low by over 0.1 eV per atom. A compound could do the same."], "values": {"formation energy": -0.874}, "volume_above_measured_percent": -2.6}, {"method": "revTPSS", "program": "VASP 6.6.1", "notes": ["In our tests this functional took one or more elements, which it isn't run on, to energies that seem too low by over 0.1 eV per atom. A compound could do the same."], "values": {"formation energy": -0.719}, "volume_above_measured_percent": 0.1}, {"method": "r²SCAN", "program": "our DFT code", "values": {"formation energy": -0.979, "cohesive energy": 3.19}, "volume_above_measured_percent": -1.1, "vCPU_hours": 0.026, "longest_run": "Our DFT code, r²SCAN single point (4 atoms, 144 k-points, spin-polarised): 7 s on 4 vCPUs (Intel Xeon)"}, {"method": "r²SCAN", "program": "VASP 6.6.1", "values": {"formation energy": -0.982, "cohesive energy": 3.18}, "volume_above_measured_percent": -1.1}, {"method": "r²SCAN", "program": "ABINIT 10.8.3", "values": {"formation energy": -0.983}, "volume_above_measured_percent": -1.0}, {"method": "r²SCAN+D3", "program": "our DFT code", "values": {"formation energy": -0.971}, "volume_above_measured_percent": -2.7, "vCPU_hours": 0.063, "longest_run": "Our DFT code, r²SCAN+D3 relaxation (4 atoms, 144 k-points, 4 steps): 16 s on 4 vCPUs (Intel Xeon)"}, {"method": "r²SCAN+D4", "program": "our DFT code", "values": {"formation energy": -0.987}, "volume_above_measured_percent": -2.2, "vCPU_hours": 0.11, "longest_run": "Our DFT code, r²SCAN+D4 relaxation (4 atoms, 144 k-points, 4 steps): 47 s on 4 vCPUs (Intel Xeon)"}, {"method": "r²SCAN+rVV10", "program": "our DFT code", "values": {"formation energy": -0.971, "cohesive energy": 3.35}, "volume_above_measured_percent": -2.3, "vCPU_hours": 0.11, "longest_run": "Our DFT code, r²SCAN+rVV10 relaxation (4 atoms, 144 k-points, 4 steps): 47 s on 4 vCPUs (Intel Xeon)"}, {"method": "r²SCAN-L", "program": "VASP 6.6.1", "notes": ["In our tests this functional took one or more elements, which it isn't run on, to energies that seem too low by over 0.1 eV per atom. A compound could do the same."], "values": {"formation energy": -0.934}, "volume_above_measured_percent": -0.7}, {"method": "SCAN", "program": "VASP 6.6.1", "values": {"formation energy": -0.948}, "volume_above_measured_percent": -2.0}], "hybrid functionals": [{"method": "B3LYP", "program": "our DFT code", "values": {"formation energy": -1.019}, "volume_above_measured_percent": 4.9, "vCPU_hours": 0.15, "longest_run": "Our DFT code, B3LYP relaxation (4 atoms, 75 k-points, 5 steps): 20 s on 16 vCPUs (Intel Xeon)"}, {"method": "HSE06", "program": "our DFT code", "values": {"formation energy": -0.97}, "volume_above_measured_percent": 0.9, "vCPU_hours": 0.51, "longest_run": "Our DFT code, HSE06 relaxation (4 atoms, 75 k-points, 4 steps): 84 s on 16 vCPUs (Intel Xeon)"}, {"method": "HSE06", "program": "VASP 6.6.1", "values": {"formation energy": -0.956}, "volume_above_measured_percent": 0.8}, {"method": "HSE06+D3", "program": "our DFT code", "values": {"formation energy": -0.96}, "volume_above_measured_percent": -2.8, "vCPU_hours": 0.24, "longest_run": "Our DFT code, r²SCAN+rVV10 relaxation (4 atoms, 144 k-points, 4 steps): 47 s on 4 vCPUs (Intel Xeon)"}, {"method": "HSEsol", "program": "our DFT code", "values": {"formation energy": -0.974}, "volume_above_measured_percent": -2.5, "vCPU_hours": 0.25, "longest_run": "Our DFT code, HSEsol relaxation (4 atoms, 75 k-points, 4 steps): 37 s on 16 vCPUs (Intel Xeon)"}, {"method": "PBE0", "program": "our DFT code", "values": {"formation energy": -0.98}, "volume_above_measured_percent": 0.6, "vCPU_hours": 0.17, "longest_run": "Our DFT code, PBE0 relaxation (4 atoms, 75 k-points, 4 steps): 20 s on 16 vCPUs (Intel Xeon)"}, {"method": "r²SCAN0", "program": "our DFT code", "values": {"formation energy": -1.087}, "volume_above_measured_percent": -1.0, "vCPU_hours": 0.25, "longest_run": "Our DFT code, r²SCAN0 relaxation (4 atoms, 75 k-points, 3 steps): 41 s on 16 vCPUs (Intel Xeon)"}, {"method": "r²SCANh", "program": "our DFT code", "values": {"formation energy": -1.024}, "volume_above_measured_percent": -1.0, "vCPU_hours": 0.12, "longest_run": "Our DFT code, r²SCANh relaxation (4 atoms, 75 k-points, 3 steps): 12 s on 16 vCPUs (Intel Xeon)"}]}, "without_a_value": [{"methods": ["AM05 in VASP"], "why": "It ran, and gave no value of this that we count. Its report says: Elemental S couldn't be calculated in AM05, so there is no formation energy."}]}